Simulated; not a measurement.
{"formula": "InSiS3", "space_group": "C2/m", "property": "point defect", "of": {"defect": "F on S's site", "site": ["S", "4i", 0.3091, 0, 0.1141]}, "method": {"name": "HSE06 supercell at one k-point, with the atoms held where r²SCAN+rVV10 left them after a search in PBEsol, and corrected for its size", "program": "VASP 6.6.1, with our DFT code for the band gap and the permittivities, and pydefect 0.10.1 for the correction"}, "notes": ["Charges from +1 to −1 were calculated, in a supercell of 50 atoms whose images lie 10.3 Å apart. There, at one mean-value k-point, away from Γ, VASP relaxed 13 defect structures with PBEsol, and then, with r²SCAN+rVV10, the best at each charge that the defect held. A relaxation stops, often at its first step in the second functional, once it is predicted to gain under 4 meV more in the first or 8 meV in the second, and that gain is counted. One that runs out of steps may have up to 50 meV left. The size correction (after Kumagai and Oba) uses a static permittivity of 7.3 to 14.6 by axis. Of three sites it is on the one that is lowest at a charge of +1, by 0.21 and 1.39 eV in PBEsol. Its other charges were started only there, and on another site its levels may differ.", "Only the nearest neighbours are listed, so longer bonds may be left out.", "The remaining notes are on the crystal's structure and ground state.", "The gap in r²SCAN+rVV10 is typically 20 to 30% too narrow, by our tests."], "values": {"host_band_gap_eV": 2.29, "stable_charges": [1, -1], "further_charges_may_be_stable": true, "transition_levels": [{"charges": "+1/-1", "above_valence_band_eV": 1.88, "below_conduction_band_eV": 0.41}]}, "structure": {"cell": {"a": 11.987, "b": 3.532, "c": 10.344, "beta": 91.49}, "sites": [["In", "4i", 0.0937, 0, 0.082], ["Si", "4i", 0.3942, 0, 0.2956], ["S", "4i", 0.1464, 0, 0.5897], ["S", "4i", 0.3091, 0, 0.1141], ["S", "4i", 0.4303, 0, 0.7359]], "relaxed_in": "r²SCAN+rVV10", "starting_structure": "a calculated one from the Alexandria database"}, "ground_state": {"method": "r²SCAN+rVV10", "program": "our DFT code", "energy_above_hull_meV_per_atom": 61, "magnetic_order": "none"}, "notes_on_the_results": {"notes": ["VASP then ran HSE06 on four of the defect's structures and on the perfect cell, with the atoms held. Those are the states that were stable in r²SCAN or might become so, and the hybrid hasn't tested any other charge. The valence-band top is the perfect cell's highest level, moved by r²SCAN's step from its k-point to the true top, and the gap of 2.3 eV is HSE06's by our DFT code.", "As the Fermi level rises through the gap, the defect's charge goes from +1 to −1. (+1/−1) lies 1.88 eV above the valence-band top and 0.41 eV below the conduction-band bottom. It takes more than one electron at once, but there the charge 0 lies 0.00 eV higher, so near that a negative U isn't shown.", "Counting from the valence-band top, the study from r²SCAN+rVV10's energies, in the same gap, has (+1/0) at 1.76 eV; (0/−1) at 1.83 eV.", "At a charge of +1, it has 1 Si at 1.63 Å, where S had 1 Si at 2.11 Å, and lies 0.6 Å off the site. At a charge of −1, it has 1 Si at 1.64 Å, where S had 1 Si at 2.11 Å, and lies 0.8 Å off the site, and one In atom has moved 0.7 Å towards the defect's site.", "The remaining notes are on the crystal's structure and ground state.", "The crystal lies 61 meV per atom above another structure of this formula, one built by analogy with a form of InSiTe₃, in space group P-31m."], "on_the_method": {"known_error": "Twenty donors' levels were 0.13 eV from measured ones on average, but the eight deeper than 0.1 eV were 0.3 off and the worst 1.2."}}, "run_times": {"this_property": ["Our DFT code, r²SCAN single point, 2 runs (10 atoms): 8 s (60 k-points) and 14 s (192 k-points) on 4 vCPUs (AMD EPYC).", "Our DFT code, r²SCAN single point with band energies (10 atoms, 60 k-points, bands at 105 k-points): 8 s on 16 vCPUs (AMD EPYC).", "Our DFT code, r²SCAN single point with band energies, 2 runs (10 atoms, 60 k-points): 9 s (bands at 44 k-points) and 11 s (bands at 33 k-points) on 4 vCPUs (AMD EPYC).", "Our DFT code, HSE06 single point with band energies (10 atoms, 60 k-points, bands at 6 k-points): 86 s on 16 vCPUs (AMD EPYC).", "Our DFT code, r²SCAN single point with band energies (10 atoms, 96 k-points, bands at 4 k-points): 14 s on 4 vCPUs (Intel Xeon).", "Our DFT code, r²SCAN DFPT Γ-point phonons, permittivity and Born charges with their ground state (10 atoms, 80 k-points, further k-points of its own for the field's response): 22 s on 16 vCPUs (AMD EPYC).", "pydefect, finite-size charge corrections, 28 runs: 2 to 4 s each on 4 vCPUs, summing to 66 s.", "Its runs, timed or not, include those on the perfect crystal, and the semilocal search for the defect's structures."]}}